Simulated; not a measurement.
{"formula": "NdVO4", "space_group": "I4_1/amd", "property": "the electronic and static permittivities, Born charges and optical vibrations at Γ", "method": {"name": "the dielectric response, starting from the crystal as relaxed in PBEsol", "program": "our DFT code", "run_in": "PBEsol", "as_run": ["Our DFT code calculated the response to a field and the vibrations at Γ by perturbation theory in PBEsol, for the relaxed crystal."], "by_quantity": ["birefringence: PBEsol, of the electrons alone, at long wavelengths; in size", "refractive index: PBEsol, of the electrons alone, at long wavelengths"], "in_general": "Perturbation theory gives the electronic permittivity and, except in most magnets, the Born charges. Where it can't take the ground state's functional, another stands in. Harmonic vibrations give the ions' part. Against measurements, r²SCAN's electronic permittivity was typically 5% off (HSE06's 2%), at worst 31% high or 66% low, and the top frequency 3%. Across 120 crystals, r²SCAN's static permittivity was typically 4% off below 20, and 21% above. Our DFT code gives the electrons' response and force constants. A repeat uses VASP. Our own scripts take slopes where runs give only forces or Berry phases, impose symmetry and sum rules, find the modes, and apply Gonze and Lee's formulas.", "caveats": ["Our PAW files hold the 4f electrons of Nd in the core, as those of a trivalent ion, so its 4f moments and levels are left out unless a method treats that shell by name."]}, "notes": ["Our DFT code calculated the response to a field and the vibrations at Γ by perturbation theory in PBEsol, for the relaxed crystal."], "values": {"electronic_permittivity": 4.24, "static_permittivity": 11.0, "refractive_index": 2.059, "birefringence": 0.226, "lowest_optical_vibration_at_Γ_in_cm⁻¹": 82, "highest_vibration_at_Γ_without_the_longitudinal_shift_in_cm⁻¹": 884, "highest_vibration_at_Γ_with_the_longitudinal_shift_in_cm⁻¹": 940}, "structure": {"origin_choice": 2, "cell": {"a": 7.338, "c": 6.39}, "sites": [["Nd", "4a", 0, 0.75, 0.125], ["V", "4b", 0, 0.25, 0.375], ["O", "16h", 0, 0.0703, 0.2048]], "relaxed_in": "PBEsol", "starting_structure": "a measured one from the Crystallography Open Database"}, "notes_on_the_results": {"notes": ["Electronic permittivity ε∞, with the ions held: 3.92 in the plane of a and b and 4.87 along c, with a mean of 4.24. Well below the gap and above the vibrations, the mean gives a refractive index of 2.059, and the birefringence is 0.226, with the higher index for a field along c.", "Born charges in e, as means over directions: Nd +4.51 (principal values +4.22, +4.22 and +5.11), V +3.74 (principal values +3.23, +3.23 and +4.76), O −2.06 (principal values −3.94, −1.52 and −0.73).", "Static permittivity, with the ions free and the cell held: 9.60 in the plane of a and b and 13.8 along c, with a mean of 11.0. Of the 6.77 that the ions add to the mean, 2.41 comes from the vibration at 229 cm⁻¹ (kinetic energy 45% O, 42% Nd and 12% V), 2.37 from that at 165 cm⁻¹ (39% O, 35% Nd and 26% V) and 0.89 from that at 781 cm⁻¹ (67% O and 33% V). The polar vibrations' mean frequency, weighted by what each adds and taken over inverse squares, is 218 cm⁻¹.", "Optical vibrations at Γ, without the longitudinal shift, run from 82 to 884 cm⁻¹, and number 33. The lowest one's kinetic energy is 100% O, and the highest one's 100% O. With the field that a long polar wave brings, the highest frequency in any direction is 940 cm⁻¹, and that vibration's kinetic energy is 66% O and 34% V."]}, "run_times": {"this_calculation": ["Our DFT code, PBEsol DFPT Γ-point phonons, permittivity and Born charges with their ground state (12 atoms, 5×5×5 k-mesh): 46 s on 16 vCPUs (AMD EPYC)."]}}